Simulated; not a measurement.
{"formula": "Ca2GeO4", "space_group": "I4/mmm", "property": "Seebeck coefficient against doping and temperature", "of": {"carriers": "electrons"}, "method": {"name": "Boltzmann equation at a constant relaxation time, on HSE06's bands with spin–orbit coupling, as our own script fitted them to its levels and r²SCAN's", "program": "The DFT code and BoltzTraP2 26.3.1"}, "notes": ["BoltzTraP2 interpolated the bands from 175 k-points that symmetry leaves distinct, and misses further points near the edges by about 1 meV.", "Each mass is that of one parabolic band with as many electrons and the same conductivity or Seebeck coefficient.", "The values without an axis are for grains of all orientations side by side.", "While one sign of carrier conducts, the coefficient depends on how the relaxation time changes with energy, and not on its length. The second set of values has scattering in proportion to the density of states, which in doped crystals missed measurements by more, nearly always falling short, and sometimes had the wrong sign.", "The highest power factor is sought among the dopings of 10¹⁷ to 10²¹ per cm³ that give the coefficient the carriers' own sign, and leave the Fermi level within 0.5 eV of the gap.", "Doping only moves the Fermi level in the static crystal's bands, which is crude at 10²¹ per cm³. Phonon drag and polarons are left out, and whether the crystal can be so doped or so heated isn't calculated.", "The remaining notes are on the crystal's structure and ground state.", "A real form can lie above another if it is made at high pressure or temperature. DFT can also misrank two forms, as r²SCAN puts rutile above anatase, and hcp Co above bcc.", "The gap in r²SCAN is typically 20 to 30% too narrow, by our tests."], "caution": "Some of these results are doubtful; see the notes after them.", "values": {"net_doping_per_cm3": [1e+18, 1e+19, 1e+20, 1e+21], "seebeck_coefficient_microvolt_per_K": {"300 K": [-384, -195, -60, null], "600 K": [-475, -281, -113, null], "900 K": [-531, -335, -156, null]}, "seebeck_coefficient_with_scattering_by_density_of_states_microvolt_per_K": {"300 K": [-333, -152, -35, null], "600 K": [-423, -230, -71, null], "900 K": [-474, -279, -102, null]}, "seebeck_coefficient_by_axis_microvolt_per_K": {"a": {"300 K": [-385, -196, -62, null], "600 K": [-478, -283, -116, null], "900 K": [-536, -340, -161, null]}, "c": {"300 K": [-381, -192, -55, null], "600 K": [-467, -272, -100, null], "900 K": [-514, -317, -133, null]}}, "conductivity_over_relaxation_time_1e18_per_ohm_m_s": {"300 K": [0.066, 0.65, 6.1, null], "600 K": [0.063, 0.63, 5.9, null], "900 K": [0.06, 0.6, 5.7, null]}, "conductivity_over_relaxation_time_by_axis_1e18_per_ohm_m_s": {"a": {"300 K": [0.074, 0.74, 7.1, null], "600 K": [0.072, 0.72, 6.9, null], "900 K": [0.07, 0.7, 6.8, null]}, "c": {"300 K": [0.049, 0.48, 4.1, null], "600 K": [0.045, 0.44, 3.9, null], "900 K": [0.04, 0.4, 3.5, null]}}, "fermi_level_above_the_conduction_band_bottom_eV": {"300 K": [-0.05, 0.02, 0.17, null], "600 K": [-0.15, -0.03, 0.16, null], "900 K": [-0.28, -0.1, 0.13, null]}, "conductivity_mass_in_electron_masses": {"300 K": [0.43, 0.43, 0.46, null], "600 K": [0.45, 0.45, 0.48, null], "900 K": [0.47, 0.47, 0.49, null]}, "seebeck_mass_in_electron_masses": {"300 K": [0.43, 0.43, 0.44, null], "600 K": [0.43, 0.44, 0.45, null], "900 K": [0.45, 0.45, 0.46, null]}, "highest_power_factor_over_relaxation_time_1e10_W_per_m_K2_s": {"300 K": 2.7, "600 K": 7.6, "900 K": 14}, "doping_at_that_power_factor_per_cm3": {"300 K": 3e+19, "600 K": 7e+19, "900 K": 2e+20}, "seebeck_coefficient_at_that_power_factor_microvolt_per_K": {"300 K": -130, "600 K": -131, "900 K": -129}, "gap_of_these_bands_eV": 5.09}, "structure": {"cell": {"a": 3.73, "c": 11.706}, "sites": [["Ca", "4e", 0, 0, 0.3543], ["Ge", "2a", 0, 0, 0], ["O", "4c", 0, 0.5, 0], ["O", "4e", 0, 0, 0.1614]], "relaxed_in": "r²SCAN", "starting_structure": "a calculated one from the Materials Project"}, "ground_state": {"method": "r²SCAN", "program": "dft", "energy_above_hull_meV_per_atom": 99, "magnetic_order": "none"}, "notes_on_the_results": {"notes": ["The bands are r²SCAN's, corrected by a fit to HSE06's own levels at 60 k-points. Near the edges the fit misses a point that is left out of it by about 2 meV, on average.", "The bands have a gap of 5.09 eV, against a gap of 4.03 eV in r²SCAN with spin–orbit coupling.", "Within 0.3 eV of their bottom, the conduction bands have minima at Γ (one valley).", "A null Seebeck coefficient at one doping is where the Fermi level would lie over 0.5 eV beyond the gap, which wasn't calculated.", "The remaining notes are on the crystal's structure and ground state.", "The crystal lies 99 meV per atom above another structure of this formula, a measured one (COD 2104154) in space group Pnma."], "on_the_method": {"known_error": "In our only tests with gaps over 1 eV in r²SCAN, on three oxides and TiCoSb, whose gaps reach 2.2 eV, it fell short of all 14 measured coefficients, typically by a third."}}, "run_times": {"this_property": ["r²SCAN+SOC single point with band energies, 2 runs (7 atoms, 100 k-points): 8 s (bands at 60 k-points) and 11 s (bands at 100 k-points) on 16 vCPUs (AMD EPYC).", "r²SCAN+SOC single point with band energies, 4 runs (7 atoms, 100 k-points): from 9 s (bands at 12 k-points) to 13 s (bands at 27 k-points) on 4 vCPUs (AMD EPYC), summing to 43 s.", "Gaussian-process model of a hybrid's correction to the bands, 3 runs: 1 s each on 4 vCPUs (Intel Xeon), summing to 3 s.", "HSE06+SOC single point with band energies, 2 runs (7 atoms, 75 k-points, light settings): 36 s (bands at 28 k-points) and 43 s (bands at 20 k-points) on 16 vCPUs.", "BoltzTraP2, band interpolation and Boltzmann transport (7 atoms, 6 bands, 175 irreducible k-points): 8 s on 4 vCPUs (Intel Xeon).", "BoltzTraP2, band interpolation and search for valleys (7 atoms, 6 bands, 175 irreducible k-points): 4 s on 4 vCPUs (Intel Xeon).", "Together these used 30 vCPU-minutes."]}}